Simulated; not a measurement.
{"formula": "BaZn3Sn4O12", "space_group": "Im-3", "property": "point defect", "of": {"defect": "F on O's site"}, "method": {"name": "HSE06 supercell at one k-point, with the atoms held where r²SCAN left them after a search in PBEsol, and corrected for its size", "program": "VASP 6.6.1, with our DFT code for the band gap and the permittivities, and pydefect 0.10.1 for the correction"}, "notes": ["Charges from +1 to −1 were calculated, in a supercell of 80 atoms whose images lie 11.0 Å apart. There, at one mean-value k-point, away from Γ, VASP relaxed ten defect structures with PBEsol, and then, with r²SCAN, the best at each charge that the defect held. A relaxation stops, often at its first step in the second functional, once it is predicted to gain under 4 meV more in the first or 8 meV in the second, and that gain is counted. One that runs out of steps may have up to 50 meV left. The size correction (after Kumagai and Oba) uses a static permittivity of 22.", "Only the nearest neighbours are listed, so longer bonds may be left out.", "The remaining notes are on the crystal's structure and ground state.", "The gap of an oxide of Zn, Cd, In or tetravalent Sn in r²SCAN is often half the real one."], "caution": "Some of these results are doubtful; see the notes after them.", "values": {"host_band_gap_eV": 2.95, "stable_charges": [1, 0], "transition_levels": [{"charges": "+1/0", "above_valence_band_eV": 2.95, "below_conduction_band_eV": 0.0, "kind": "shallow donor"}]}, "structure": {"cell": {"a": 7.794}, "sites": [["Ba", "2a", 0, 0, 0], ["Zn", "6b", 0, 0.5, 0.5], ["Sn", "8c", 0.25, 0.25, 0.25], ["O", "24g", 0, 0.1814, 0.3104]], "relaxed_in": "r²SCAN", "starting_structure": "a calculated one from the Alexandria database"}, "ground_state": {"method": "r²SCAN", "program": "our DFT code", "energy_above_hull_meV_per_atom": 79, "magnetic_order": "none"}, "notes_on_the_results": {"notes": ["VASP then ran HSE06 on two of the defect's structures and on the perfect cell, with the atoms held. Those are the states that were stable in r²SCAN or might become so, and the hybrid hasn't tested any other charge. The valence-band top is the perfect cell's highest level, moved by r²SCAN's step from its k-point to the true top, and the gap of 3.0 eV is HSE06's by our DFT code. These values leave out spin–orbit coupling, which hardly changes the ground state's gap.", "As the Fermi level rises through the gap, the defect's charge goes from +1 to 0. (+1/0) is shallow: no deeper state of its electron was found, and a hydrogen-like model with a calculated band mass of 0.24 free-electron masses binds it by under 0.01 eV. No negative state was found to be stable in the gap.", "Counting from the valence-band top, the study from r²SCAN's energies, in the same gap, has (+1/0) shallow, under 0.01 eV from the conduction-band bottom by a hydrogen-like model.", "At a charge of +1, it has 2 Sn at 2.18 Å, 1 Zn at 2.32 Å and 1 Ba at 2.79 Å, where O had 1 Zn at 2.04 Å, 2 Sn at 2.07 Å and 1 Ba at 2.80 Å.", "In HSE06 some of the charge is in a band at a charge of 0, so that state is left out.", "At a charge of −1 the extra electrons spread widely from each of the search's usual starting structures that settled in PBEsol, whose conduction band lies too low. So four distorted starting structures were relaxed again at a k-point where that band lies 0.82 eV higher. None gave a settled structure with those electrons localised in the gap. A DX centre isn't ruled out.", "These further numbers aren't settled. A state at a charge of 0 isn't counted, since some of the charge is in a band. If it is counted, then by HSE06's own states, at +1 and 0, (+1/0) lies 0.67 eV inside the conduction band. The energy of so spread an electron depends on the cell. At its one k-point, the perfect crystal's lowest empty level lies 0.94 eV above the conduction-band bottom, and the electron gains up to 0.14 eV by exchange with itself.", "A shallow level's depth isn't the hybrid's own, since the model takes its mass and permittivity from the study in r²SCAN. HSE06 often makes so wide a gap too narrow, by a few tenths of an eV or, in the widest, by over 2 eV, so levels may lie further from one edge or both than is given, and one just inside the true gap may be missed."], "on_the_method": {"known_error": "Twenty donors' levels were 0.13 eV from measured ones on average, but the eight deeper than 0.1 eV were 0.3 off and the worst 1.2."}}, "run_times": {"this_property": ["Our DFT code, r²SCAN single point (20 atoms, 32 k-points): 7 s on 4 vCPUs (Intel Xeon).", "Our DFT code, HSE06 single point with band energies (20 atoms, 32 k-points, bands at 1 k-point): 53 s on 16 vCPUs (Intel Xeon).", "Our DFT code, r²SCAN single point with band energies (20 atoms, 5×5×5 k-mesh, bands at 4 k-points): 11 s on 4 vCPUs (Intel Xeon).", "Our DFT code, r²SCAN DFPT Γ-point phonons, permittivity and Born charges with their ground state (20 atoms, 4×4×4 k-mesh, further k-points of its own for the field's response): 71 s on 16 vCPUs (Intel Xeon).", "Our DFT code, r²SCAN DFPT Γ-point phonons with their ground state (20 atoms, 256 k-points): 1.7 min on 16 vCPUs (Intel Xeon).", "pydefect, finite-size charge corrections, 11 runs: 2 to 3 s each on 4 vCPUs, summing to 32 s.", "Its runs, timed or not, include those on the perfect crystal, and the semilocal search for the defect's structures."]}}